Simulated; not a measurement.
{"formula": "ReOF4", "space_group": "C2/c", "property": "band gap", "method": {"name": "HSE06, without phonons or spin–orbit coupling", "program": "dft", "known_error": "In our one test on a magnet of a 4d or 5d metal HSE06's gap was about 2 eV wider than the measured one, and in 44 magnetic insulators of 3d metals it missed by 0.7 eV on average."}, "notes": ["Excitations within a partly filled d shell can absorb light far below this gap.", "Spin–orbit coupling, which is left out, may change this gap.", "An atomic sphere holds only a third to three quarters of a 4d or 5d ion's spin.", "Coordinates of k are in the reciprocal axes of the conventional cell.", "The remaining notes are on the crystal's structure and ground state.", "The magnetic orders were compared without spin–orbit coupling, which is strong on Re, and can change which is lowest.", "r²SCAN+rVV10 can choose the wrong magnetic order, or give one to a crystal that really has none."], "caution": "The crystal's structure or ground state is in some doubt; see the notes after the results.", "values": {"band_gap_eV": 3.07, "gap_type": "direct", "valence_top_at": "zone-boundary point k = (0, 0, 0.5)", "conduction_bottom_at": "zone-boundary point k = (0, 0, 0.5)", "least_direct_gap_eV": 3.07, "band_gap_with_spin_orbit_eV": null, "sizes_of_the_largest_moments_within_atomic_spheres_μB": {"Re": 0.36}}, "structure": {"cell": {"a": 18.203, "b": 5.491, "c": 14.286, "beta": 113.59}, "sites": [["Re", "8f", 0.1102, 0.0867, 0.181], ["Re", "8f", 0.136, 0.4126, 0.8921], ["O", "8f", 0.1309, 0.1284, 0.6152], ["O", "8f", 0.1772, 0.375, 0.4782], ["F", "8f", 0.0015, 0.1453, 0.1084], ["F", "8f", 0.0373, 0.3544, 0.8973], ["F", "8f", 0.0794, 0.3862, 0.2739], ["F", "8f", 0.0794, 0.1123, 0.7715], ["F", "8f", 0.1306, 0.3662, 0.1231], ["F", "8f", 0.1724, 0.1302, 0.9676], ["F", "8f", 0.2096, 0.3591, 0.834], ["F", "8f", 0.2051, 0.1409, 0.2941]], "relaxed_in": "r²SCAN+rVV10", "starting_structure": "a measured one from the Crystallography Open Database"}, "ground_state": {"method": "r²SCAN+rVV10", "program": "dft", "energy_above_hull_meV_per_atom": 0, "band_gap_eV": 1.57, "band_gap_with_spin_orbit_eV": 1.46, "magnetic_order": "antiferromagnetic", "kind_of_order_is_decided_in_this_method": false}, "notes_on_the_results": {"notes": ["The valence bands are as high at Γ, to within 0.01 eV.", "The conduction bands are as low at the zone-boundary point k = (1, 0, 0), to within 0.01 eV.", "HSE06 with spin–orbit coupling isn't set up here for magnets. The change that the coupling makes in r²SCAN+rVV10 would leave a gap of 2.96 eV, but what it does to this partly filled shell there needn't hold in HSE06.", "The remaining notes are on the crystal's structure and ground state.", "Its volume ends 8% smaller than in the measured structure from which it began. The calculation leaves out thermal and zero-point expansion.", "The magnetic order is undecided, since the lowest states are too close to rank with confidence.", "The ground state's band edges weren't searched for again with spin–orbit coupling, so its gap with that may be too wide."]}, "run_times": {"this_property": ["HSE06 single point with band energies (48 atoms, 16 k-points, bands at 3 k-points, spin-polarised): 2.8 min on 32 vCPUs (AMD EPYC)."]}}